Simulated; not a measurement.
{"formula": "Dy3PbC", "space_group": "Pm-3m", "property": "electric field gradients and quadrupole couplings", "method": {"name": "r²SCAN", "program": "our DFT code", "known_error": "In our tests on 74 crystals, 83 quadrupole couplings of various elements lay typically 10% from the measured ones, and within 25% four times in five, though small ones can be far off."}, "notes": ["The gradients are for atoms at rest. Vzz is the tensor's principal value of largest size.", "Spin–orbit coupling is left out, which can move the gradients at and beside Pb. In our tests it moved some heavy elements' by next to nothing, and Bi's in Bi₂Se₃ by over half.", "In our tests on five metals of lanthanides with 4f in the core, each relaxed in both codes, our DFT code's and VASP's gradients at atoms other than the lanthanide and Pt differed by up to a quarter, and small ones and their asymmetries by more.", "The remaining notes are on the crystal's structure and ground state.", "Dy is calculated as trivalent, with its 4f electrons held in the core, so their moment and levels are left out. Its PAW file is pslibrary's, regenerated with an added f projector that was set by agreement with VASP.", "The ground state's values with spin–orbit coupling are our DFT code's without it, plus the changes that VASP finds in r²SCAN, since our DFT code can't add it with our PAW files that hold 4f electrons in the core."], "structure": {"cell": {"a": 4.891}, "sites": [["Dy", "3c", 0, 0.5, 0.5], ["Pb", "1a", 0, 0, 0], ["C", "1b", 0.5, 0.5, 0.5]], "relaxed_in": "r²SCAN", "starting_structure": "a calculated one from the Materials Project"}, "values": {"sites": {"Dy": {"Vzz_1e21_V_per_m2": null}, "Pb": {"Vzz_1e21_V_per_m2": 0.0}, "C": {"Vzz_1e21_V_per_m2": 0.0}}}, "ground_state": {"method": "r²SCAN", "program": "our DFT code", "energy_above_hull_meV_per_atom": 0, "magnetic_order_without_4f_moments": "none"}, "notes_on_the_results": {"notes": ["In 10²¹ V/m², Vzz comes out as −51.3 (asymmetry 0.00) at Dy. That isn't given as a value, since the 4f electrons are frozen as a round shell, which leaves out their own gradient."]}, "run_times": {"this_property": ["Our DFT code, r²SCAN single point with electric field gradients, 2 runs (5 atoms): 6 s (1,458 k-points) and 13 s (3,456 k-points) on 4 vCPUs (AMD EPYC)."]}}